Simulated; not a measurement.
{"formula": "Tl2AgAsCl6", "space_group": "I4/m", "property": "electric field gradients and quadrupole couplings", "method": {"name": "r²SCAN+rVV10", "program": "dft", "known_error": "In our tests on 74 crystals, 83 quadrupole couplings of various elements lay typically 10% from the measured ones, and within 25% four times in five, though small ones can be far off."}, "notes": ["The gradients are for atoms at rest. Vzz is the tensor's principal value of largest size. A coupling is the size of eQVzz/h, for the isotope's tabulated quadrupole moment Q (Stone, IAEA, INDC(NDS)-0833, 2021). A site's number counts its element's sites in the structure's order.", "Spin–orbit coupling is left out, which can move the gradients at and beside Tl. In our tests it moved some heavy elements' by next to nothing, and Bi's in Bi₂Se₃ by over half.", "We haven't compared a gradient at Tl with measurement, so the known error doesn't cover it.", "The remaining notes are on the crystal's structure and ground state.", "r²SCAN+rVV10 puts Cu's and Ag's filled d levels too high, so such a compound's gap is typically 1 to 2 eV too narrow, and can close."], "values": {"sites": {"Tl": {"Vzz_1e21_V_per_m2": -5.61, "asymmetry": 0.0}, "Ag": {"Vzz_1e21_V_per_m2": 2.15, "asymmetry": 0.0}, "As": {"Vzz_1e21_V_per_m2": -0.25, "asymmetry": 0.01, "isotope": "75As", "quadrupole_coupling_size_MHz": 1.91, "highest_NQR_line_MHz": 0.953}, "Cl1": {"Vzz_1e21_V_per_m2": 14.7, "asymmetry": 0.0, "Vzz_axis": "along c (along its bonds to Ag and As)", "isotope": "35Cl", "quadrupole_coupling_size_MHz": 29.0, "highest_NQR_line_MHz": 14.5}, "Cl2": {"Vzz_1e21_V_per_m2": 14.7, "asymmetry": 0.04, "Vzz_axis": "at right angles to c (towards a neighbouring As)", "isotope": "35Cl", "quadrupole_coupling_size_MHz": 29.1, "highest_NQR_line_MHz": 14.5}}}, "structure": {"cell": {"a": 7.07, "c": 10.404}, "sites": [["Tl", "4d", 0, 0.5, 0.25], ["Ag", "2a", 0, 0, 0], ["As", "2b", 0, 0, 0.5], ["Cl", "4e", 0, 0, 0.2594], ["Cl", "8h", 0.2037, 0.3102, 0]], "relaxed_in": "r²SCAN+rVV10", "starting_structure": "a calculated one from the Alexandria database"}, "ground_state": {"method": "r²SCAN+rVV10", "program": "dft", "energy_above_hull_meV_per_atom": 13, "magnetic_order": "none"}, "notes_on_the_results": {"notes": ["By Löwdin's projections, Cl1's p orbital along the axis of Vzz holds 1.65 electrons, and the two across it 1.89 each on average; Cl2's p orbital along the axis of Vzz holds 1.64 electrons, and the two across it 1.89 each on average. These counts move charge from anions to cations, so they compare only between sites with like neighbours, and to about 0.03 electron. In our tests such counts followed large changes of a gradient, but not always those of about 10%.", "The remaining notes are on the crystal's structure and ground state.", "The crystal's relaxation began in space group P-1 with 10 atoms in the primitive cell, and ended within 0.03 Å of the higher symmetry of space group I4/m."]}, "run_times": {"this_property": ["r²SCAN+rVV10 single point with electric field gradients (10 atoms, 150 k-points): 11 s on 16 vCPUs (Intel Xeon).", "r²SCAN+rVV10 single point (10 atoms, 150 k-points): 12 s on 16 vCPUs (Intel Xeon).", "Together these used 6.1 vCPU-minutes."]}}